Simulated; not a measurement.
{"formula": "BiB3O6", "space_group": "C2", "property": "Bader charges", "method": {"name": "r²SCAN, with Bader's analysis of the density", "program": "our DFT code", "known_error": "In our tests on over 100 crystals, our DFT code's and VASP's mean charges of an element differed by 0.01 e in the median, and by about 0.3 e at most, in perchlorates, where our DFT code's match a calculation with all the electrons."}, "notes": ["Sites are numbered by element in the order of the structure's list, and are given only where an element's atoms differ by 0.05 e or more.", "A Bader charge is not an oxidation state: in a salt it's usually smaller, and in an alloy it also counts how the atoms share the space.", "Our own script averages the atoms' charges, and gives any maximum of the density on a bond between two like atoms of a non-metal or metalloid to those atoms.", "The values leave out spin–orbit coupling.", "The remaining notes are on the crystal's structure and ground state.", "A real form can lie above another if it is made at high pressure or temperature. DFT can also misrank two forms, as r²SCAN puts rutile above anatase, and hcp Co above bcc.", "With spin–orbit coupling a gap in r²SCAN is usually too narrow, so it needn't be nearer the real one than the gap without."], "structure": {"cell": {"a": 7.09, "b": 5.079, "c": 6.546, "beta": 105.24}, "sites": [["Bi", "2a", 0, 0, 0], ["B", "2b", 0, 0.7148, 0.5], ["B", "4c", 0.2485, 0.5587, 0.3051], ["O", "4c", 0.0928, 0.8897, 0.6829], ["O", "4c", 0.1478, 0.5491, 0.4519], ["O", "4c", 0.2084, 0.7034, 0.1227]], "relaxed_in": "r²SCAN", "starting_structure": "a measured one from the Crystallography Open Database"}, "values": {"mean_charges_e": {"Bi": 2.07, "B": 2.43, "O": -1.56}, "charges_of_unlike_sites_e": {"O1": -1.58, "O2": -1.63, "O3": -1.47}, "mean_basin_volumes_Å3": {"Bi": 20.4, "B": 1.4, "O": 14.8}}, "ground_state": {"method": "r²SCAN", "program": "our DFT code", "energy_above_hull_meV_per_atom": 12, "magnetic_order": "none"}, "notes_on_the_results": {"notes": ["The remaining notes are on the crystal's structure and ground state.", "The crystal lies 12 meV per atom above another structure of this formula, one from the Materials Project in space group Pca2_1.", "Without spin–orbit coupling, a wide gap in r²SCAN of an oxide of Bi is typically within about 10% of the measured edge of absorption."]}, "run_times": {"this_property": ["Our DFT code, r²SCAN single point with Bader charges (10 atoms, 384 k-points): 36 s on 4 vCPUs (AMD EPYC)."]}}